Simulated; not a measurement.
{"defect": "a vacancy of O", "passivant": "N", "place": "0.1 Å into the amorphous Al₂O₃ from interface 1, amorphous ZrO₂ under amorphous Al₂O₃", "stack": "amorphous ZrO₂ on amorphous Al₂O₃", "series": ["the passivants of one O vacancy (at O221, a vacancy of O) in a stack of amorphous ZrO₂ on amorphous Al₂O₃, by the passivant", "N, at the vacancy that O221 leaves in a stack of amorphous HfO₂ on amorphous Al₂O₃, and in stacks made from the same glass, by the share of Zr among Hf and Zr"], "model": "The clean cell has 250 atoms and is 11.0 × 11.0 Å in the plane. It repeats 12 Å of amorphous ZrO₂ and 11 Å of amorphous Al₂O₃, with no vacuum. The periodic stack has 12 Å of amorphous ZrO₂ and 11 Å of amorphous Al₂O₃, with two abrupt interfaces and no hydrogen. Both glasses were melted and quenched together, with walls to keep their cations from mixing, on the learned potential NEP89, and then annealed on the learned potential PET-MAD, while a restraint kept the layers from polarising along the normal. This one was chosen from 8 that r²SCAN relaxed, by their energies, gaps, built-in fields and odd coordinations. It was made with Hf, of which Zr then replaced all. r²SCAN aged it by keeping whichever of 294 local disturbances lowered it, and relaxed its atoms and its period at a fixed area. The glass rearranged a little on that replacement, with atoms moving by up to 1.3 Å. It is one model of many possible local structures.", "method": "Plane-wave PAW DFT in our DFT code, with waves that fade out about a cutoff of 510 eV and end at 561, the one k-point (¼, ¼, ¼) and 0.01 eV of Gaussian smearing. The meta-GGA r²SCAN and the screened hybrid HSE06 each relaxed all the atoms, at a fixed lattice. The learned potential PET-MAD, which knows no charge, relaxed 36 starts of the bare defect and 46 with the passivant, and proposed their forms. Rough neutral single points, and then the relaxed states' orbitals, suggested which charges could be stable with the Fermi level between about -0.2 and 5.4 eV on HSE06's scale below. No charge past ±4 was tried, nor past ±2 in a cell that differs from the clean one only by an O atom or an added H. This case is an exception, as its search went on to +5. r²SCAN relaxed the likeliest forms, and any that were built by rule, with the charge +2, +1, 0, −1 or −2 when bare and +5, +4, +3, +2, +1, 0, −1, −2 or −3 with the passivant. In each charge that the bare defect or the passivated one held, it also relaxed any new form among the lowest two that another learned potential found from those forms and 32 or more distortions. For the bare and the passivated defect that search had two rounds, whose starts and forms are counted together, repeats included. The second had more and other distortions, and handed up to twice as many forms to r²SCAN. HSE06 relaxed the lowest of them, and further starts. Each charge's lowest state was then solved again with a free spin and a search for lower electronic states. A charge counts only if it stays at the defect, and its periodic images are removed by this study's own solution of Komsa and Pasquarello's model for layered dielectrics. The single points are only of the charges that HSE06 holds. So small a cell can't show a shallow level. A layer's band edges are calculated apart, in the same functional on a k-mesh, and lined up by the potential at its inner atoms. They are the bulk material's, and lack a thin layer's confinement, though a monolayer's are those of the lone sheet. A crystal's have r²SCAN's shift from spin–orbit coupling, which nothing else has, and a glass's lie in the tails of its bands. No energy has vibrations or temperature.", "known_errors": "Against 10 measured activation energies of H₂'s reaction with dangling bonds and of the H's loss, with zero-point terms, HSE06 was 0.35 eV off on average (16% of their size). That missed our marks, but beat predicting no change between like cases. The others' mean misses were: HISS 0.36 eV (17%), r²SCAN 0.39 eV (18%). At the Si and Ge of a channel, its barriers counted from H₂ in the gas were on average 0.33 eV too low (21%), and its energies to free an H atom 0.48 eV too high (18%). Some of the measured barriers count from H₂ dissolved in the oxide, which could move that first error by 0.1 eV (6%) either way. Those are all in Si, SiGe, SiC or SiO₂, and no other material's, passivant's or step's energy was checked. r²SCAN's anharmonic X–H stretches were on average 2.6% from 12 measured ones, some of them on free surfaces. That failed our check, as it did no better between like cases than predicting no change. Against 10 measured levels of dangling bonds at Si and SiC under SiO₂, HSE06 was 0.58 eV off on average (28% of the gap). That failed our check, as it did no better between like cases than predicting no change. On Si its +1/0 levels were on average 0.31 eV too low (28%), and its 0/−1 levels 0.13 eV too high (12%). On SiC those of a C adatom over a second-layer C, which may not be the measured centre, were 2.01 eV too high (62%). Against 46 measured levels of main-group defects in bulk crystals, placed in the middle of such stacks' channels, HSE06 gave a value for 43, and was 0.13 eV off on average (7% of the gap). That missed our marks, but beat predicting no change between like cases. Against 24 measured levels of transition metals placed likewise, HSE06 was 0.18 eV off on average (13% of the gap). That passed our check. Against 9 measured levels in insulators, which are less surely assigned, HSE06 gave a value for 7, and was 0.54 eV off on average (8% of the insulator's calculated gap), mostly too low. That missed our marks, but beat predicting no change between like cases. Against 36 measured valence offsets at insulators, HSE06 was 0.73 eV off on average (36% of their size), mostly too low. That missed our marks, but beat predicting no change between like cases. HSE06's isotropic hyperfine couplings were a median of 22% from 9 measured ones. That missed our marks, but beat predicting no change between like cases. A 4×4 k-mesh moved r²SCAN's formation energies of seven defects by up to 0.03 eV (about 1%) in a stack on Si that is 12 Å wide, and a Si vacancy's by 0.18 eV (about 5%) in one of 11 Å. The search for forms had one round unless the method says two, and it can miss a lower one, above all in a glass. After one round, a harder search put some charge over 0.1 eV lower in r²SCAN in 18 of 70 random defects, by 0.55 eV on average (19% of those formation energies) and up to 1.3. After two, a third round did so in 8 of 50 others, by 0.47 eV on average (23% of those formation energies) and up to 1.0. A state with fewer than two unpaired electrons had our DFT code's light search for lower electronic states, and its standard one lowered none of 180 such states. In 139 defects, VASP's r²SCAN levels on the same structures differed by 0.02 eV on average (0.8% of the first layer's HSE06 gap). In 73 cases drawn at random, a wider search from another seed found a passivated form over 0.1 eV lower in r²SCAN for 21, by up to 3.44 eV (74% of its binding energy). In 69 cases, VASP's r²SCAN binding energy on the same structures differed by 0.03 eV on average (0.5%).", "notes": ["In HSE06's charge +4 and +2 the passivated vacancy has moved or spread, by the test that the bare one has. Such a charge's energies and levels include that rearrangement.", "Where a charge has rebonded, that goes into its binding and reaction energies too.", "Bare: In HSE06's charge +2 and +1 every held start rebonded, so that the defect left the site at which it was made, or spread into the glass. A level to a charge that stayed includes that rearrangement, which needn't be undone when the carrier returns.", "Bare: In r²SCAN charge 0 lies 0.98 eV lower, by its relaxation alone, once the defect has moved to a site nearby, which isn't counted here.", "Bare: In charge −2 the atoms ended in different forms in HSE06 and r²SCAN, so part of their difference is one of structure.", "Bare: No vacancy was annealed. An ionic glass can close up around an ionised one, so charge +2 may reach lower forms, which would raise its levels. In two bulk cells of amorphous IGZO, anneals gained 0.5 to 0.9 eV, though much of that may have been the glass's own ageing.", "Bare: A level within about 1 eV of an edge of amorphous Al₂O₃ may be that of a carrier which the glass traps by itself, beside the defect.", "Bare: At a level outside the gap of amorphous ZrO₂, one of the two charges would in time give its carrier to those bands. It stays at the defect here, since this thin cell's gap is wider or its own atoms hold it.", "With the passivant: In HSE06's charge +5 every held start rebonded, so that the defect left the site at which it was made, or spread into the glass. A level to a charge that stayed includes that rearrangement, which needn't be undone when the carrier returns.", "With the passivant: In HSE06 these atoms have left their sites in the clean stack, by up to 3.7 Å: in charge +4, N251, O50, O74 and O245; in charge +3, O74; in charge +2, N251 and O50. The energies and levels of such a charge include that rearrangement.", "With the passivant: In charge +5 and +4 the atoms ended in different forms in HSE06 and r²SCAN, so part of their difference is one of structure.", "With the passivant: In HSE06's charge +4 and −1 the stack has rebonded well beyond the defect, and an atom over 5 Å away has moved by over 1 Å. Its energy and levels include that rearrangement.", "With the passivant: In HSE06 the far atoms' potential fits the model of charge +5 and +4 poorly, so its correction is less sure.", "With the passivant: In charge +5 it lies 1.9 Å into the amorphous Al₂O₃ from interface 1, amorphous ZrO₂ under amorphous Al₂O₃.", "With the passivant: In charge +4 it lies 1.6 Å into the amorphous Al₂O₃ from interface 1, amorphous ZrO₂ under amorphous Al₂O₃.", "With the passivant: In charge +2 it lies 1.4 Å into the amorphous Al₂O₃ from interface 1, amorphous ZrO₂ under amorphous Al₂O₃."], "conventions": "Edges, levels and orbitals count from each functional's own valence edge of amorphous ZrO₂, where that layer comes nearest to the bare defect. A built-in field makes that edge vary with depth, which moves any energy that changes the charge. A binding energy is what it takes to remove the passivant, and a reaction energy is negative where passivation gives energy off. An energy at an edge or at mid-gap has the Fermi level there in amorphous ZrO₂, and each defect in its lowest held charge. Atoms keep their numbers in the clean stack, added ones follow those, and z runs across the layers. Each near atom is at its periodic image nearest the defect, so a bond may cross the cell's edge. An IAO charge is an atom's charge in our DFT code's intrinsic atomic orbitals.", "band_edges_eV": {"HSE06": {"amorphous ZrO₂": {"valence": 0.0, "conduction": 5.06}, "amorphous Al₂O₃": {"valence": -0.05, "conduction": 5.39}}, "HISS": {"amorphous ZrO₂": {"valence": 0.0, "conduction": 5.85}, "amorphous Al₂O₃": {"valence": -0.12, "conduction": 6.39}}, "TASK": {"amorphous ZrO₂": {"valence": 0.0, "conduction": 4.67}, "amorphous Al₂O₃": {"valence": 0.03, "conduction": 6.14}}, "r²SCAN": {"amorphous ZrO₂": {"valence": 0.0, "conduction": 3.99}, "amorphous Al₂O₃": {"valence": 0.04, "conduction": 4.41}}}, "binding_energy_eV": {"against a free N atom": {"with both in charge +2": {"HSE06": 0.95, "HISS": 0.71, "r²SCAN": 1.07}, "with both in charge +1": {"HSE06": 3.89, "HISS": 3.72, "r²SCAN": 3.79}, "with both in charge 0": {"HSE06": 6.43, "HISS": 6.57, "r²SCAN": 6.61}, "with both in charge −1": {"HSE06": 8.73, "HISS": 8.65, "r²SCAN": 8.9}, "at the valence edge": {"HSE06": 7.0, "HISS": 8.28, "r²SCAN": 3.73}, "at mid-gap": {"HSE06": 2.0, "HISS": 1.56, "r²SCAN": 2.82}, "at the conduction edge": {"HSE06": 8.73, "HISS": 8.62, "r²SCAN": 8.47}}}, "reaction_energy_at_mid-gap_eV": {"exchanging atoms with N₂ molecules": {"HSE06": 2.91, "HISS": 3.13, "r²SCAN": 1.97}, "from NH₃, giving off 3/2 H₂": {"HSE06": 4.02, "HISS": 4.36, "r²SCAN": 2.96}}, "effect on the gap of amorphous ZrO₂": {"bare, it has a deep level in the gap, with a charge that has rebonded; with the passivant, it has a deep level in the gap, with a charge that has rebonded, though the search didn't reach charge +7, which may be lower": ["HSE06", "HISS", "TASK"], "bare, it has a deep level in the gap, with a charge that has rebonded; with the passivant, it has a deep level in the gap, though the search didn't reach charge +7, which may be lower": ["r²SCAN"]}, "lowest_held_charges_as_the_Fermi_level_rises_through_that_gap": {"bare": {"HSE06": ["+2", "+1", "−1"], "HISS": ["+2", "+1", "−1", "−2"], "TASK": ["+2", "+1"], "r²SCAN": ["+2", "+1"]}, "passivated": {"HSE06": ["+5", "+1", "−1"], "HISS": ["+5", "+1", "−1"], "TASK": ["+5", "+2", "+1", "−1"], "r²SCAN": ["+5", "+2", "+1", "−1"]}}, "charge_transition_levels_eV": {"bare": {"+2/+1": {"HSE06": 4.51, "HISS": 5.09, "TASK": 4.01, "r²SCAN": 3.65}, "+1/0, which are never the lowest together in HSE06": {"HSE06": 5.44, "HISS": 6.2, "TASK": 5.38, "r²SCAN": 4.76}, "+1/−1": {"HSE06": 4.91, "HISS": 5.6, "TASK": 4.73, "r²SCAN": 4.21}, "0/−1, which are never the lowest together in HSE06": {"HSE06": 4.38, "HISS": 4.99, "TASK": 4.07, "r²SCAN": 3.66}, "−1/−2": {"HSE06": 5.08, "HISS": 5.82, "TASK": 4.6, "r²SCAN": 4.25}}, "passivated": {"+5/+4, which are never the lowest together in HSE06": {"HSE06": 2.1, "HISS": 2.61, "TASK": 1.25}, "+5/+2": {"HSE06": 2.02, "HISS": 2.53, "TASK": 1.1, "r²SCAN": 0.89}, "+5/+1": {"HSE06": 1.9, "HISS": 2.41, "TASK": 1.12}, "+4/+3, which are never the lowest together in HSE06": {"HSE06": 2.11, "HISS": 2.65, "TASK": 1.42, "r²SCAN": 0.95}, "+3/+2, which are never the lowest together in HSE06": {"HSE06": 1.84, "HISS": 2.32, "TASK": 0.64, "r²SCAN": 0.81}, "+2/+1, which are never the lowest together in HSE06": {"HSE06": 1.56, "HISS": 2.08, "TASK": 1.16, "r²SCAN": 0.93}, "+1/0, which are never the lowest together in HSE06": {"HSE06": 2.9, "HISS": 3.35, "TASK": 1.94, "r²SCAN": 1.93}, "+1/−1": {"HSE06": 2.49, "HISS": 3.13, "TASK": 1.45, "r²SCAN": 1.65}, "0/−1, which are never the lowest together in HSE06": {"HSE06": 2.08, "HISS": 2.91, "TASK": 0.97, "r²SCAN": 1.38}}}, "agreement_of_the_functionals": {"spread_of_the_binding_energy_at_mid-gap": "1.26 eV, or 63% of HSE06's binding energy", "all_give_the_reaction_with_the_elements_one_sign": true}, "bare_at_mid-gap_in_HSE06": [{"charge": "+2", "net_spin_moment_mu_B": 0, "atoms": [{"atom": "Al123", "bonds_angstrom": {"O188": 1.828, "O100": 1.83, "O50": 1.86, "O116": 1.931, "O201": 2.031}, "iao_charge": 1.27, "iao_charge_in_the_clean_stack": 1.26}, {"atom": "Zr15", "bonds_angstrom": {"O103": 1.975, "O179": 1.991, "O44": 2.006, "O50": 2.091, "O226": 2.244, "O66": 2.79}, "iao_charge": 1.62, "iao_charge_in_the_clean_stack": 1.63}, {"atom": "Zr2", "bonds_angstrom": {"O48": 1.981, "O210": 2.037, "O226": 2.041, "O247": 2.042, "O50": 2.142}, "iao_charge": 1.64, "iao_charge_in_the_clean_stack": 1.62}, {"atom": "Zr17", "bonds_angstrom": {"O197": 2.002, "O201": 2.012, "O85": 2.07, "O210": 2.109, "O81": 2.243, "O93": 2.767}, "iao_charge": 1.71, "iao_charge_in_the_clean_stack": 1.7}, {"atom": "O50", "bonds_angstrom": {"Al123": 1.86, "Zr15": 2.091, "Zr2": 2.142}, "bond_angles_degrees": [101.3, 115.5, 141.8], "iao_charge": -0.84, "iao_charge_in_the_clean_stack": -0.82}, {"atom": "Zr36", "bonds_angstrom": {"O47": 2.044, "O51": 2.069, "O89": 2.091, "O184": 2.105, "O175": 2.11, "O75": 2.226}, "iao_charge": 1.61, "iao_charge_in_the_clean_stack": 1.62}, {"atom": "O237", "bonds_angstrom": {"Zr29": 2.099, "Zr14": 2.25, "Zr9": 2.264}, "bond_angles_degrees": [100.3, 104.9, 135.7], "iao_charge": -0.86, "iao_charge_in_the_clean_stack": -0.89}, {"atom": "Zr40", "bonds_angstrom": {"O90": 1.946, "O104": 2.037, "O89": 2.153, "O179": 2.208, "O47": 2.235, "O226": 2.337, "O111": 2.654}, "iao_charge": 1.61, "iao_charge_in_the_clean_stack": 1.64}], "distances_across_the_defect_angstrom": {"Zr15–Zr2": 3.27, "Al123–Zr2": 3.39, "Al123–Zr15": 3.73}, "new_bonds_angstrom": {"Zr9–O237": 2.26, "Zr22–O53": 2.47, "Zr40–O111": 2.65, "O50–Al123": 1.86}, "broken_bonds_angstrom": {"Zr17–O50": 3.31, "Zr36–O237": 3.09, "Zr40–O50": 4.63, "O86–Al161": 2.73}, "largest_move_of_a_host_atom_angstrom": {"within 5 Å": 2.28, "beyond": 0.54}, "included_correction_for_periodic_images_eV": 0.18}], "passivated_in_HSE06": [{"charge": "+5", "net_spin_moment_mu_B": 0, "atoms": [{"atom": "N251", "bonds_angstrom": {"O245": 1.192, "O116": 1.271, "Al123": 2.102}, "bond_angles_degrees": [115.8, 117.5, 126.0], "iao_charge": 0.36}, {"atom": "Zr4", "bonds_angstrom": {"O77": 2.029, "O250": 2.077, "O41": 2.104, "O54": 2.111, "O246": 2.187, "O53": 2.278}, "iao_charge": 1.64, "iao_charge_in_the_clean_stack": 1.61}, {"atom": "O114", "bonds_angstrom": {"Zr21": 2.082, "Zr1": 2.187, "Zr7": 2.26}, "bond_angles_degrees": [94.0, 97.7, 107.4], "iao_charge": -0.84, "iao_charge_in_the_clean_stack": -0.87}, {"atom": "Zr15", "bonds_angstrom": {"O179": 1.996, "O103": 1.999, "O44": 2.01, "O50": 2.044, "O226": 2.211}, "iao_charge": 1.64, "iao_charge_in_the_clean_stack": 1.63}, {"atom": "O66", "bonds_angstrom": {"Al158": 1.762, "Zr29": 2.085, "Zr13": 2.164}, "bond_angles_degrees": [104.6, 110.4, 115.2], "iao_charge": -0.85, "iao_charge_in_the_clean_stack": -0.89}, {"atom": "Zr16", "bonds_angstrom": {"O84": 1.986, "O175": 1.989, "O70": 2.095, "O72": 2.117, "O52": 2.158, "O99": 2.24}, "iao_charge": 1.6, "iao_charge_in_the_clean_stack": 1.61}, {"atom": "O59", "bonds_angstrom": {"Zr23": 2.015, "Zr33": 2.103, "Zr27": 2.213}, "bond_angles_degrees": [96.4, 111.6, 150.1], "iao_charge": -0.79, "iao_charge_in_the_clean_stack": -0.78}, {"atom": "Zr17", "bonds_angstrom": {"O85": 2.059, "O210": 2.068, "O197": 2.102, "O201": 2.17, "O93": 2.189, "O81": 2.223}, "iao_charge": 1.76, "iao_charge_in_the_clean_stack": 1.7}], "new_bonds_angstrom": {"Zr2–O82": 2.23, "Zr9–O237": 2.1, "Zr19–O215": 2.24, "Zr22–O53": 2.25, "Zr22–O103": 2.65, "Zr27–O59": 2.21, "Zr39–O106": 2.51, "Zr40–O111": 2.46, "O50–Al123": 1.91, "O74–Al124": 1.87, "O74–Al158": 1.82, "O107–Al148": 2.27, "O116–N251": 1.27, "Al123–N251": 2.1, "Al130–O178": 2.0, "Al131–O244": 1.97, "Al140–O176": 1.92, "O245–N251": 1.19}, "broken_bonds_angstrom": {"Zr4–O114": 2.99, "Zr15–O66": 3.12, "Zr16–O59": 3.49, "Zr17–O50": 3.36, "Zr22–O82": 2.93, "Zr27–O44": 3.07, "Zr27–O110": 3.46, "Zr28–O184": 3.1, "Zr33–O215": 3.16, "Zr36–O237": 3.19, "Zr38–O46": 2.94, "Zr39–O74": 4.47, "Zr39–O178": 3.47, "Zr40–O50": 4.6, "O86–Al161": 2.73, "O116–Al123": 2.89, "Al124–O176": 2.77, "Al130–O243": 2.95, "Al132–O244": 3.04, "Al133–O176": 2.53, "Al156–O245": 4.01, "Al158–O245": 5.25, "Al159–O245": 3.18}, "largest_move_of_a_host_atom_angstrom": {"within 5 Å": 3.65, "beyond": 1.16}, "localised_orbitals": [{"eV": 3.24, "spin": "both", "filling": 0.0, "share_on_the_near_atoms": 0.96, "largest_shares": {"N251": 0.44, "O245": 0.26, "O116": 0.16}}], "included_correction_for_periodic_images_eV": 0.99}, {"charge": "+4", "net_spin_moment_mu_B": 1, "atoms": [{"atom": "N251", "bonds_angstrom": {"O245": 1.273, "O116": 1.357, "Al123": 1.959}, "bond_angles_degrees": [106.9, 111.6, 140.2], "iao_charge": 0.13}, {"atom": "Zr3", "bonds_angstrom": {"O219": 2.028, "O46": 2.036, "O184": 2.15, "O175": 2.162, "O75": 2.271, "O86": 2.272, "O207": 2.293}, "iao_charge": 1.59, "iao_charge_in_the_clean_stack": 1.58}, {"atom": "O199", "bonds_angstrom": {"Zr35": 2.058, "Zr20": 2.173, "Zr25": 2.195}, "bond_angles_degrees": [101.1, 105.5, 143.2], "iao_charge": -0.8, "iao_charge_in_the_clean_stack": -0.86}, {"atom": "Zr4", "bonds_angstrom": {"O77": 2.02, "O250": 2.077, "O41": 2.089, "O54": 2.104, "O246": 2.221, "O53": 2.254}, "iao_charge": 1.63, "iao_charge_in_the_clean_stack": 1.61}, {"atom": "O114", "bonds_angstrom": {"Zr21": 2.085, "Zr1": 2.155, "Zr7": 2.268}, "bond_angles_degrees": [94.7, 98.8, 108.9], "iao_charge": -0.83, "iao_charge_in_the_clean_stack": -0.87}, {"atom": "Zr13", "bonds_angstrom": {"O88": 1.987, "O118": 2.009, "O83": 2.125, "O66": 2.152, "O44": 2.222, "O216": 2.243}, "iao_charge": 1.67, "iao_charge_in_the_clean_stack": 1.67}, {"atom": "O74", "bonds_angstrom": {"Al156": 1.769, "Al158": 1.795, "Al124": 1.953}, "bond_angles_degrees": [99.2, 127.9, 128.6], "iao_charge": -0.89, "iao_charge_in_the_clean_stack": -0.8}, {"atom": "Zr15", "bonds_angstrom": {"O179": 1.988, "O103": 2.006, "O44": 2.007, "O50": 2.011, "O226": 2.247}, "iao_charge": 1.62, "iao_charge_in_the_clean_stack": 1.63}], "new_bonds_angstrom": {"Zr2–O82": 2.24, "Zr9–O237": 2.13, "Zr19–O215": 2.28, "Zr22–O53": 2.31, "Zr22–O103": 2.53, "Zr27–O59": 2.22, "Zr40–O111": 2.54, "O50–Al123": 1.96, "O74–Al124": 1.95, "O74–Al158": 1.79, "O107–Al148": 2.02, "O115–Al126": 2.25, "O116–N251": 1.36, "Al123–N251": 1.96, "Al131–O244": 2.1, "Al131–O245": 2.0, "Al133–O232": 2.22, "O245–N251": 1.27}, "broken_bonds_angstrom": {"Zr3–O199": 2.88, "Zr4–O114": 3.07, "Zr13–O74": 2.95, "Zr15–O66": 3.39, "Zr16–O59": 3.34, "Zr17–O50": 3.12, "Zr22–O82": 3.0, "Zr27–O44": 3.42, "Zr27–O110": 3.48, "Zr28–O184": 3.16, "Zr33–O215": 3.37, "Zr36–O237": 3.17, "Zr38–O46": 2.98, "Zr39–O74": 4.52, "Zr40–O50": 4.45, "O86–Al161": 2.82, "O116–Al123": 2.69, "Al132–O244": 2.82, "Al156–O245": 4.09, "Al158–O245": 5.51, "Al159–O245": 3.4}, "largest_move_of_a_host_atom_angstrom": {"within 5 Å": 3.7, "beyond": 1.3}, "hirshfeld_spins": {"N251": 0.53, "O245": 0.22, "O116": 0.11}, "hyperfine_couplings_MHz": [{"atom": "N251", "isotope": "N-14", "isotropic": 38.8, "principal_values": [-0.2, 1.2, 115.4]}, {"atom": "O245", "isotope": "O-17", "isotropic": -26.7, "principal_values": [-105.3, 11.1, 14.2]}, {"atom": "O116", "isotope": "O-17", "isotropic": -9.7, "principal_values": [-47.9, 8.5, 10.5]}, {"atom": "Al131", "isotope": "Al-27", "isotropic": 34.0, "principal_values": [30.0, 30.4, 41.7]}], "localised_orbitals": [{"eV": 0.78, "spin": "up", "filling": 1.0, "share_on_the_near_atoms": 0.96, "largest_shares": {"N251": 0.43, "O245": 0.25, "O116": 0.14}}, {"eV": 4.14, "spin": "down", "filling": 0.0, "share_on_the_near_atoms": 0.9, "largest_shares": {"N251": 0.42, "O245": 0.17, "O116": 0.08, "Zr2": 0.07}}], "included_correction_for_periodic_images_eV": 0.56}, {"charge": "+3", "net_spin_moment_mu_B": 0, "atoms": [{"atom": "N251", "bonds_angstrom": {"O245": 1.387, "O50": 1.448, "Al123": 1.932, "Zr2": 2.339}, "bond_angles_degrees": [66.8, 103.4, 109.6, 114.5, 121.3, 122.5], "iao_charge": -0.15}, {"atom": "Zr13", "bonds_angstrom": {"O88": 1.998, "O83": 2.061, "O118": 2.069, "O216": 2.136, "O66": 2.167, "O44": 2.207}, "iao_charge": 1.65, "iao_charge_in_the_clean_stack": 1.67}, {"atom": "O74", "bonds_angstrom": {"Al156": 1.767, "Al158": 1.776, "Al159": 2.024}, "bond_angles_degrees": [90.6, 130.7, 132.0], "iao_charge": -0.91, "iao_charge_in_the_clean_stack": -0.8}, {"atom": "Zr17", "bonds_angstrom": {"O197": 2.03, "O201": 2.063, "O85": 2.09, "O210": 2.135, "O50": 2.256, "O81": 2.332}, "iao_charge": 1.72, "iao_charge_in_the_clean_stack": 1.7}, {"atom": "O93", "bonds_angstrom": {"Zr23": 2.032, "Zr27": 2.109, "Zr12": 2.148}, "bond_angles_degrees": [106.7, 117.5, 124.1], "iao_charge": -0.77, "iao_charge_in_the_clean_stack": -0.81}, {"atom": "Zr27", "bonds_angstrom": {"O215": 2.062, "O93": 2.109, "O103": 2.126, "O53": 2.13, "O117": 2.147, "O110": 2.345, "O44": 2.655}, "iao_charge": 1.66, "iao_charge_in_the_clean_stack": 1.65}, {"atom": "O192", "bonds_angstrom": {"Zr39": 1.98, "Zr19": 2.133, "Zr23": 2.149}, "bond_angles_degrees": [105.6, 107.5, 146.6], "iao_charge": -0.76, "iao_charge_in_the_clean_stack": -0.81}, {"atom": "Zr33", "bonds_angstrom": {"O97": 1.988, "O58": 2.006, "O59": 2.02, "O246": 2.053, "O70": 2.098}, "iao_charge": 1.62, "iao_charge_in_the_clean_stack": 1.64}], "new_bonds_angstrom": {"Zr2–N251": 2.34, "Zr4–O234": 2.54, "Zr15–O245": 2.22, "Zr19–O215": 2.19, "Zr22–O53": 2.31, "Zr31–O99": 2.35, "Zr40–O111": 2.06, "O50–N251": 1.45, "O74–Al158": 1.78, "O74–Al159": 2.02, "Al123–N251": 1.93, "O245–N251": 1.39}, "broken_bonds_angstrom": {"Zr13–O74": 3.45, "Zr17–O93": 3.11, "Zr27–O192": 2.88, "Zr33–O215": 3.11, "Zr39–O74": 4.53, "Zr40–O50": 4.35, "Zr40–O179": 3.36, "O88–Al124": 2.33, "Al158–O245": 3.67, "Al159–O245": 3.53}, "largest_move_of_a_host_atom_angstrom": {"within 5 Å": 2.58, "beyond": 0.78}, "localised_orbitals": [{"eV": 0.24, "spin": "both", "filling": 1.0, "share_on_the_near_atoms": 0.91, "largest_shares": {"N251": 0.39, "O245": 0.24, "O50": 0.09}}], "included_correction_for_periodic_images_eV": 0.31}, {"charge": "+2", "net_spin_moment_mu_B": 1, "atoms": [{"atom": "N251", "bonds_angstrom": {"O116": 1.39, "Al123": 2.048, "Al131": 2.303}, "bond_angles_degrees": [95.2, 103.3, 149.1], "iao_charge": -0.32}, {"atom": "Zr13", "bonds_angstrom": {"O88": 1.922, "O83": 2.06, "O74": 2.119, "O118": 2.123, "O66": 2.255, "O216": 2.278}, "iao_charge": 1.64, "iao_charge_in_the_clean_stack": 1.67}, {"atom": "O44", "bonds_angstrom": {"Al156": 1.718, "Zr15": 1.937, "Zr27": 2.147}, "bond_angles_degrees": [113.2, 115.3, 131.4], "iao_charge": -0.78, "iao_charge_in_the_clean_stack": -0.84}, {"atom": "Zr17", "bonds_angstrom": {"O197": 2.008, "O85": 2.046, "O201": 2.053, "O210": 2.146, "O81": 2.302, "O50": 2.429}, "iao_charge": 1.71, "iao_charge_in_the_clean_stack": 1.7}, {"atom": "O93", "bonds_angstrom": {"Zr23": 2.032, "Zr12": 2.128, "Zr27": 2.165}, "bond_angles_degrees": [105.0, 124.5, 125.4], "iao_charge": -0.78, "iao_charge_in_the_clean_stack": -0.81}, {"atom": "Zr27", "bonds_angstrom": {"O215": 2.08, "O44": 2.147, "O53": 2.152, "O117": 2.154, "O93": 2.165, "O103": 2.206, "O110": 2.354}, "iao_charge": 1.67, "iao_charge_in_the_clean_stack": 1.65}, {"atom": "O192", "bonds_angstrom": {"Zr39": 2.011, "Zr19": 2.117, "Zr23": 2.125}, "bond_angles_degrees": [104.0, 104.2, 151.5], "iao_charge": -0.76, "iao_charge_in_the_clean_stack": -0.81}, {"atom": "Zr33", "bonds_angstrom": {"O97": 1.997, "O59": 2.008, "O58": 2.008, "O246": 2.055, "O70": 2.104}, "iao_charge": 1.62, "iao_charge_in_the_clean_stack": 1.64}], "new_bonds_angstrom": {"Zr4–O234": 2.57, "Zr19–O215": 2.23, "Zr22–O53": 2.35, "Zr31–O103": 2.81, "Zr40–O111": 2.07, "O50–Al123": 1.96, "O115–Al126": 2.17, "O116–N251": 1.39, "Al123–O245": 2.1, "Al123–N251": 2.05, "Al131–N251": 2.3}, "broken_bonds_angstrom": {"Zr13–O44": 3.61, "Zr17–O93": 3.3, "Zr27–O192": 3.23, "Zr33–O215": 3.13, "Zr40–O50": 4.65, "Zr40–O179": 3.29, "O86–Al161": 2.55, "O88–Al124": 2.67, "O96–Al146": 2.64, "O116–Al123": 2.58}, "largest_move_of_a_host_atom_angstrom": {"within 5 Å": 1.52, "beyond": 0.86}, "hirshfeld_spins": {"N251": 0.71, "O116": 0.14}, "hyperfine_couplings_MHz": [{"atom": "N251", "isotope": "N-14", "isotropic": 32.3, "principal_values": [-10.6, -8.3, 115.6]}, {"atom": "O116", "isotope": "O-17", "isotropic": -11.1, "principal_values": [-59.0, 11.8, 13.9]}, {"atom": "Al152", "isotope": "Al-27", "isotropic": 25.9, "principal_values": [23.1, 23.5, 31.0]}, {"atom": "Al123", "isotope": "Al-27", "isotropic": -26.0, "principal_values": [-26.7, -26.0, -25.2]}], "localised_orbitals": [{"eV": -0.29, "spin": "up", "filling": 1.0, "share_on_the_near_atoms": 0.84, "largest_shares": {"N251": 0.49, "O116": 0.13}}, {"eV": 0.04, "spin": "up", "filling": 1.0, "share_on_the_near_atoms": 0.92, "largest_shares": {"N251": 0.42, "O116": 0.28}}, {"eV": 0.28, "spin": "down", "filling": 1.0, "share_on_the_near_atoms": 0.93, "largest_shares": {"N251": 0.47, "O116": 0.22}}, {"eV": 3.86, "spin": "down", "filling": 0.0, "share_on_the_near_atoms": 0.96, "largest_shares": {"N251": 0.64, "O116": 0.12}}], "included_correction_for_periodic_images_eV": 0.25}, {"charge": "+1", "net_spin_moment_mu_B": 0, "atoms": [{"atom": "N251", "bonds_angstrom": {"O50": 1.502, "Al123": 1.92, "Zr15": 2.183, "Zr2": 2.202}, "bond_angles_degrees": [66.0, 69.7, 95.6, 108.6, 115.6, 144.9], "iao_charge": -0.61}, {"atom": "Zr15", "bonds_angstrom": {"O44": 1.993, "O103": 1.997, "O179": 2.003, "O50": 2.085, "N251": 2.183, "O226": 2.291}, "iao_charge": 1.55, "iao_charge_in_the_clean_stack": 1.63}, {"atom": "O66", "bonds_angstrom": {"Al158": 1.784, "Zr29": 2.137, "Zr13": 2.226}, "bond_angles_degrees": [102.9, 112.9, 121.0], "iao_charge": -0.88, "iao_charge_in_the_clean_stack": -0.89}, {"atom": "Zr17", "bonds_angstrom": {"O197": 2.035, "O201": 2.05, "O85": 2.108, "O210": 2.162, "O50": 2.24, "O81": 2.277}, "iao_charge": 1.72, "iao_charge_in_the_clean_stack": 1.7}, {"atom": "O93", "bonds_angstrom": {"Zr23": 2.028, "Zr27": 2.122, "Zr12": 2.152}, "bond_angles_degrees": [106.1, 114.2, 128.9], "iao_charge": -0.78, "iao_charge_in_the_clean_stack": -0.81}, {"atom": "Zr40", "bonds_angstrom": {"O90": 1.973, "O104": 2.046, "O47": 2.161, "O89": 2.165, "O179": 2.232, "O226": 2.335, "O111": 2.6}, "iao_charge": 1.62, "iao_charge_in_the_clean_stack": 1.64}, {"atom": "O50", "bonds_angstrom": {"N251": 1.502, "Zr15": 2.085, "Zr2": 2.194, "Zr17": 2.24}, "bond_angles_degrees": [70.3, 72.9, 98.7, 106.1, 121.0, 154.5], "iao_charge": -0.48, "iao_charge_in_the_clean_stack": -0.82}], "new_bonds_angstrom": {"Zr2–N251": 2.2, "Zr15–N251": 2.18, "Zr22–O53": 2.42, "Zr40–O111": 2.6, "O50–N251": 1.5, "Al123–N251": 1.92}, "broken_bonds_angstrom": {"Zr15–O66": 3.01, "Zr17–O93": 2.99, "Zr40–O50": 3.76}, "largest_move_of_a_host_atom_angstrom": {"within 5 Å": 0.94, "beyond": 0.36}, "localised_orbitals": [{"eV": 0.16, "spin": "both", "filling": 1.0, "share_on_the_near_atoms": 0.85, "largest_shares": {"N251": 0.44, "O50": 0.15, "O245": 0.08}}], "included_correction_for_periodic_images_eV": 0.05}, {"charge": "0", "net_spin_moment_mu_B": 1, "atoms": [{"atom": "N251", "bonds_angstrom": {"Al123": 1.887, "Zr2": 2.186, "Zr15": 2.187}, "bond_angles_degrees": [91.0, 111.2, 134.6], "iao_charge": -0.75}, {"atom": "Zr40", "bonds_angstrom": {"O90": 1.998, "O104": 2.056, "O47": 2.161, "O179": 2.164, "O89": 2.187, "O226": 2.294, "O111": 2.795}, "iao_charge": 1.63, "iao_charge_in_the_clean_stack": 1.64}, {"atom": "O50", "bonds_angstrom": {"Zr15": 2.064, "Zr17": 2.094, "Zr2": 2.229}, "bond_angles_degrees": [93.1, 103.2, 143.3], "iao_charge": -0.75, "iao_charge_in_the_clean_stack": -0.82}], "new_bonds_angstrom": {"Zr2–N251": 2.19, "Zr15–N251": 2.19, "Al123–N251": 1.89}, "broken_bonds_angstrom": {"Zr40–O50": 3.11}, "largest_move_of_a_host_atom_angstrom": {"within 5 Å": 0.27, "beyond": 0.11}, "hirshfeld_spins": {"N251": 0.72, "O50": 0.13}, "hyperfine_couplings_MHz": [{"atom": "N251", "isotope": "N-14", "isotropic": 26.0, "principal_values": [-11.6, -11.5, 101.2]}, {"atom": "O50", "isotope": "O-17", "isotropic": -28.4, "principal_values": [-76.0, -4.7, -4.4]}, {"atom": "Al123", "isotope": "Al-27", "isotropic": -30.9, "principal_values": [-32.6, -30.9, -29.1]}, {"atom": "O116", "isotope": "O-17", "isotropic": -13.8, "principal_values": [-22.4, -9.5, -9.4]}], "localised_orbitals": [{"eV": 0.04, "spin": "up", "filling": 1.0, "share_on_the_near_atoms": 0.65, "largest_shares": {"N251": 0.4, "O245": 0.12, "O48": 0.07, "O95": 0.06}}, {"eV": 0.3, "spin": "up", "filling": 1.0, "share_on_the_near_atoms": 0.85, "largest_shares": {"N251": 0.43, "O50": 0.23, "O116": 0.12}}, {"eV": 0.35, "spin": "down", "filling": 1.0, "share_on_the_near_atoms": 0.82, "largest_shares": {"N251": 0.55}}, {"eV": 3.86, "spin": "down", "filling": 0.0, "share_on_the_near_atoms": 0.92, "largest_shares": {"N251": 0.58, "O50": 0.12}}], "included_correction_for_periodic_images_eV": 0.0}, {"charge": "−1", "net_spin_moment_mu_B": 0, "atoms": [{"atom": "N251", "bonds_angstrom": {"Al123": 1.917, "Al131": 1.962, "Zr15": 2.134, "Zr2": 2.178}, "bond_angles_degrees": [89.3, 90.5, 107.8, 109.0, 112.0, 136.9], "iao_charge": -1.03}, {"atom": "O88", "bonds_angstrom": {"Al124": 1.797, "Al158": 1.947, "Zr13": 2.106}, "bond_angles_degrees": [98.4, 114.2, 139.7], "iao_charge": -0.85, "iao_charge_in_the_clean_stack": -0.86}, {"atom": "Al131", "bonds_angstrom": {"O247": 1.777, "O82": 1.85, "O228": 1.924, "O116": 1.927, "N251": 1.962}, "iao_charge": 1.2, "iao_charge_in_the_clean_stack": 1.28}, {"atom": "O116", "bonds_angstrom": {"Al140": 1.754, "Al152": 1.857, "Al131": 1.927}, "bond_angles_degrees": [96.3, 114.6, 116.4], "iao_charge": -0.89, "iao_charge_in_the_clean_stack": -0.91}, {"atom": "Al123", "bonds_angstrom": {"O188": 1.822, "O201": 1.838, "O100": 1.881, "N251": 1.917}, "bond_angles_degrees": [97.1, 102.3, 102.6, 110.6, 112.5, 126.3], "iao_charge": 1.19, "iao_charge_in_the_clean_stack": 1.26}, {"atom": "Al124", "bonds_angstrom": {"O220": 1.746, "O228": 1.756, "O88": 1.797, "O176": 1.887}, "bond_angles_degrees": [98.5, 101.2, 105.2, 108.4, 114.6, 126.2], "iao_charge": 1.33, "iao_charge_in_the_clean_stack": 1.31}, {"atom": "O232", "bonds_angstrom": {"Al134": 1.822, "Al133": 1.94, "Al158": 1.944}, "bond_angles_degrees": [98.3, 117.1, 143.3], "iao_charge": -0.88, "iao_charge_in_the_clean_stack": -0.86}], "new_bonds_angstrom": {"Zr2–N251": 2.18, "Zr15–N251": 2.13, "O88–Al158": 1.95, "O115–Al126": 2.17, "O116–Al131": 1.93, "Al123–N251": 1.92, "Al128–O195": 2.1, "Al131–N251": 1.96, "Al133–O232": 1.94}, "broken_bonds_angstrom": {"O88–Al131": 3.89, "O116–Al123": 2.53, "Al124–O232": 2.76}, "largest_move_of_a_host_atom_angstrom": {"within 5 Å": 1.5, "beyond": 1.01}, "localised_orbitals": [{"eV": 0.22, "spin": "both", "filling": 1.0, "share_on_the_near_atoms": 0.8, "largest_shares": {"N251": 0.42, "O50": 0.08, "O116": 0.08}}, {"eV": 0.57, "spin": "both", "filling": 1.0, "share_on_the_near_atoms": 0.86, "largest_shares": {"N251": 0.56}}], "included_correction_for_periodic_images_eV": 0.03, "near_atoms_angstrom": {"N251": [0.15, -0.08, -0.02], "Al123": [-0.86, 0.68, 1.41], "Zr15": [-1.15, -0.47, -1.67], "Al131": [1.93, -0.68, 0.57], "Zr2": [1.09, 1.54, -1.12], "O50": [-1.0, 1.58, -1.8], "O116": [1.3, -0.27, 2.34], "O245": [-2.47, -0.97, 0.99], "O247": [2.71, 0.85, 0.1], "O100": [0.17, 2.18, 1.89], "O201": [-2.31, 1.61, 0.76], "O226": [0.83, 0.31, -2.82], "O82": [2.27, -1.76, -0.9], "O103": [-0.01, -2.17, -2.41], "O188": [-1.2, -0.09, 3.03], "O208": [-1.02, -2.98, 1.36], "O210": [0.33, 3.4, -0.78], "Al152": [1.54, 1.5, 2.86], "Al158": [-3.8, 0.35, 0.64], "O228": [3.28, -1.4, 1.72], "Al140": [2.26, -1.47, 3.17], "Al134": [4.22, 1.53, 0.82], "Zr13": [-4.56, -1.73, -1.48], "O88": [-5.2, -0.97, 0.38], "Al124": [5.03, -1.54, 1.9], "O232": [-5.24, 1.11, 1.7], "Al133": [5.12, 1.34, 3.52], "O176": [5.2, -0.75, 3.6], "O220": [5.32, -3.22, 2.28]}}], "higher_forms_with_the_passivant": {"charge +5": {"r²SCAN": [{"eV_higher": 0.23, "net_spin_moment_mu_B": 0, "new_bonds_angstrom": {"Zr9–O237": 2.21, "Zr19–O215": 2.25, "Zr22–O53": 2.41, "Zr31–O99": 2.41, "Zr40–O111": 2.29, "O74–Al124": 1.92, "O74–Al158": 1.86, "O107–Al148": 2.17, "O116–N251": 1.26, "Al123–O245": 1.91, "Al140–O176": 2.03, "O245–N251": 1.25}, "broken_bonds_angstrom": {"Zr4–O53": 2.95, "Zr28–O184": 3.03, "Zr33–O215": 3.12, "Zr36–O237": 2.99, "Zr38–O46": 2.92, "Zr39–O74": 4.29, "Zr40–O50": 4.0, "O86–Al161": 2.66, "O116–Al123": 2.76, "Al124–O176": 2.68, "Al156–O245": 3.49, "Al158–O245": 3.95, "Al159–O245": 3.18}}]}, "charge +4": {"r²SCAN": [{"eV_higher": 0.25, "net_spin_moment_mu_B": 1, "new_bonds_angstrom": {"Zr4–O234": 2.45, "Zr15–O245": 2.32, "Zr19–O215": 2.21, "Zr22–O53": 2.3, "Zr31–O99": 2.3, "Zr40–O111": 2.09, "O50–N251": 1.39, "O74–Al158": 1.78, "O74–Al159": 2.07, "Al123–N251": 1.94, "O245–N251": 1.29}, "broken_bonds_angstrom": {"Zr13–O74": 3.43, "Zr17–O93": 3.03, "Zr33–O215": 3.04, "Zr39–O74": 4.53, "Zr40–O50": 4.41, "Zr40–O179": 3.42, "O88–Al124": 2.35, "Al158–O245": 3.63, "Al159–O245": 3.47}}, {"eV_higher": 0.67, "net_spin_moment_mu_B": 1, "new_bonds_angstrom": {"Zr4–O234": 2.4, "Zr15–N251": 2.22, "Zr19–O215": 2.16, "Zr22–O53": 2.27, "Zr31–O99": 2.2, "Zr36–O179": 2.78, "Zr40–O111": 2.06, "O50–Al123": 1.97, "O50–N251": 1.35, "O74–Al158": 1.79, "Al123–O245": 2.08, "O245–N251": 1.3}, "broken_bonds_angstrom": {"Zr15–O50": 3.2, "Zr17–O93": 3.25, "Zr20–O194": 2.83, "Zr27–O192": 3.04, "Zr33–O215": 3.09, "Zr39–O74": 4.01, "Zr40–O50": 5.19, "Zr40–O179": 3.59, "Al158–O245": 3.02, "Al159–O245": 2.83}}]}, "charge +3": {"r²SCAN": [{"eV_higher": 0.18, "net_spin_moment_mu_B": 2, "new_bonds_angstrom": {"Zr4–O234": 2.5, "Zr19–O215": 2.24, "Zr22–O53": 2.31, "Zr29–O179": 2.82, "Zr31–O103": 2.73, "Zr40–O111": 2.09, "O50–Al123": 1.93, "O115–Al126": 2.14, "O116–N251": 1.28, "Al123–O245": 2.06, "Al123–N251": 2.14}, "broken_bonds_angstrom": {"Zr13–O44": 3.41, "Zr17–O93": 3.22, "Zr27–O192": 3.23, "Zr33–O215": 3.1, "Zr40–O50": 4.73, "Zr40–O179": 3.35, "O86–Al161": 2.54, "O88–Al124": 2.52, "O96–Al146": 2.67, "O116–Al123": 2.72}}, {"eV_higher": 0.22, "net_spin_moment_mu_B": 0, "new_bonds_angstrom": {"Zr2–O245": 2.35, "Zr9–O237": 2.2, "Zr15–O245": 2.2, "Zr15–N251": 2.2, "Zr19–O215": 2.31, "Zr22–O53": 2.49, "Zr22–O103": 2.65, "Zr40–O111": 2.52, "O50–N251": 1.52, "O74–Al158": 1.81, "O107–Al148": 2.21, "Al123–N251": 1.95, "O245–N251": 1.4}, "broken_bonds_angstrom": {"Zr3–O199": 2.83, "Zr15–O66": 3.24, "Zr28–O184": 3.06, "Zr33–O215": 3.05, "Zr36–O237": 3.15, "Zr38–O46": 2.95, "Zr39–O74": 4.27, "Zr40–O50": 4.02, "O86–Al161": 2.73, "Al156–O245": 3.5, "Al158–O245": 4.53, "Al159–O245": 4.17}}, {"eV_higher": 0.48, "net_spin_moment_mu_B": 0, "new_bonds_angstrom": {"Zr2–O245": 2.38, "Zr2–N251": 2.32, "Zr9–O237": 2.2, "Zr15–O245": 2.34, "Zr19–O215": 2.3, "Zr22–O103": 2.52, "Zr31–O99": 2.5, "Zr40–O111": 2.53, "O74–Al124": 2.15, "O74–Al158": 1.8, "O107–Al148": 2.12, "O109–Al170": 2.01, "O116–N251": 1.64, "Al123–N251": 1.88, "Al133–O232": 2.28, "O245–N251": 1.33}, "broken_bonds_angstrom": {"Zr3–O199": 2.96, "Zr7–O109": 3.12, "Zr13–O74": 2.9, "Zr15–O66": 3.33, "Zr27–O44": 3.09, "Zr27–O110": 2.89, "Zr28–O184": 3.13, "Zr33–O215": 3.27, "Zr36–O237": 3.13, "Zr38–O46": 3.11, "Zr39–O74": 4.47, "Zr40–O50": 3.67, "O86–Al161": 2.8, "O116–Al123": 2.43, "Al156–O245": 3.46, "Al158–O245": 4.58, "Al159–O245": 3.89}}, {"eV_higher": 0.82, "net_spin_moment_mu_B": 0, "new_bonds_angstrom": {"Zr4–O234": 2.55, "Zr19–O215": 2.38, "Zr22–O53": 2.34, "Zr31–O99": 2.47, "Zr40–O111": 2.13, "O50–N251": 1.46, "Al123–N251": 1.94, "O245–N251": 1.6}, "broken_bonds_angstrom": {"Zr17–O93": 3.04, "Zr40–O50": 4.54, "Zr40–O179": 3.06, "Al159–O245": 2.39}}, {"eV_higher": 1.37, "net_spin_moment_mu_B": 0, "new_bonds_angstrom": {"Zr15–N251": 2.5, "Zr22–O53": 2.5, "Zr40–O111": 2.37, "Al123–N251": 1.94, "Al158–O238": 1.91, "O201–N251": 1.53, "O245–N251": 1.44}, "broken_bonds_angstrom": {"Zr40–O50": 3.82, "O96–Al146": 2.42, "Al123–O201": 2.41, "Al159–O245": 2.43}}]}, "charge +2": {"r²SCAN": [{"eV_higher": 0.24, "net_spin_moment_mu_B": 1, "new_bonds_angstrom": {"Zr2–N251": 2.45, "Zr9–O237": 2.27, "Zr22–O53": 2.6, "Zr40–O111": 2.51, "O50–N251": 1.38, "Al123–N251": 1.97}, "broken_bonds_angstrom": {"Zr15–O66": 3.04, "Zr36–O237": 3.05, "Zr40–O50": 3.92, "O86–Al161": 2.67}}, {"eV_higher": 0.35, "net_spin_moment_mu_B": 1, "new_bonds_angstrom": {"Zr19–O215": 2.42, "Zr22–O53": 2.37, "Zr31–O99": 2.57, "Zr40–O111": 2.17, "O50–N251": 1.39, "Al123–N251": 1.95}, "broken_bonds_angstrom": {"Zr17–O93": 3.02, "Zr40–O50": 4.2, "Zr40–O179": 2.91}}, {"eV_higher": 0.65, "net_spin_moment_mu_B": 1, "new_bonds_angstrom": {"Zr2–O100": 2.32, "Zr22–O53": 2.34, "Zr40–O111": 2.21, "O50–Al123": 1.97, "O115–Al126": 2.03, "O116–N251": 1.32, "Al123–O245": 2.03, "Al131–N251": 2.01, "Al140–N251": 1.96}, "broken_bonds_angstrom": {"Zr13–O44": 3.03, "Zr15–O66": 3.08, "Zr17–O93": 2.98, "Zr40–O50": 4.42, "Zr40–O226": 3.03, "O96–Al146": 2.97, "O100–Al172": 2.9, "O116–Al140": 3.15, "O116–Al152": 3.6}}, {"eV_higher": 2.1, "net_spin_moment_mu_B": 1, "new_bonds_angstrom": {"Zr15–N251": 2.38, "Zr40–O111": 2.49, "Al123–N251": 1.87, "O201–N251": 1.48}, "broken_bonds_angstrom": {"Zr40–O50": 3.24}}, {"eV_higher": 2.5, "net_spin_moment_mu_B": 1, "new_bonds_angstrom": {"Zr2–N251": 2.34, "Zr4–O234": 2.5, "Zr13–O179": 2.58, "Zr15–O245": 2.27, "Zr19–O215": 2.2, "Zr22–O53": 2.33, "Zr31–O99": 2.38, "Zr40–O111": 2.36, "O50–N251": 1.48, "O74–Al158": 1.78, "O74–Al159": 2.02, "Al123–N251": 1.93, "O245–N251": 1.39}, "broken_bonds_angstrom": {"Zr13–O74": 3.48, "Zr17–O93": 3.09, "Zr27–O192": 3.03, "Zr33–O215": 3.1, "Zr39–O74": 4.54, "Zr40–O50": 4.06, "Zr40–O179": 3.55, "Al158–O245": 3.68, "Al159–O245": 3.58}}]}, "charge +1": {"r²SCAN": [{"eV_higher": 0.93, "net_spin_moment_mu_B": 0, "new_bonds_angstrom": {"Zr4–O234": 2.52, "Zr19–O215": 2.24, "Zr22–O53": 2.48, "Zr22–O88": 2.52, "Zr29–O179": 2.77, "Zr31–O103": 2.48, "Zr40–O111": 2.12, "O50–Al123": 1.96, "O115–Al126": 2.22, "O116–N251": 1.55, "Al123–O245": 2.13, "Al123–N251": 1.95, "Al131–N251": 2.01}, "broken_bonds_angstrom": {"Zr13–O44": 3.73, "Zr17–O93": 3.33, "Zr27–O192": 3.29, "Zr33–O215": 3.07, "Zr40–O50": 4.56, "Zr40–O179": 3.31, "O88–Al124": 2.91, "O96–Al146": 2.54, "O116–Al123": 2.49}}, {"eV_higher": 1.2, "net_spin_moment_mu_B": 0, "new_bonds_angstrom": {"Zr2–N251": 2.22, "Zr40–O111": 2.49, "O116–N251": 1.59, "Al123–N251": 1.86}, "broken_bonds_angstrom": {"Zr40–O50": 3.85, "O116–Al123": 2.39}}, {"eV_higher": 1.39, "net_spin_moment_mu_B": 2, "new_bonds_angstrom": {"Zr2–N251": 2.53, "Zr15–N251": 2.33, "Zr40–O111": 2.55, "Al123–N251": 1.93}, "broken_bonds_angstrom": {"Zr40–O50": 3.39}}, {"eV_higher": 1.97, "net_spin_moment_mu_B": 0, "new_bonds_angstrom": {"Zr2–N251": 2.48, "Zr15–N251": 2.26, "Al123–N251": 1.81, "O201–N251": 1.63}}]}, "charge 0": {"r²SCAN": [{"eV_higher": 0.54, "net_spin_moment_mu_B": 1, "new_bonds_angstrom": {"Zr2–N251": 2.29, "Zr15–N251": 2.24, "O88–Al158": 1.95, "O115–Al126": 2.16, "O116–Al131": 1.89, "Al123–N251": 1.94, "Al128–O195": 2.13, "Al131–N251": 2.17, "Al133–O232": 1.94}, "broken_bonds_angstrom": {"Zr40–O50": 3.27, "O88–Al131": 3.74, "O116–Al123": 2.6, "Al124–O232": 2.76}}, {"eV_higher": 0.92, "net_spin_moment_mu_B": 1, "new_bonds_angstrom": {"Zr2–O100": 2.12, "Zr2–N251": 2.16, "Zr12–O117": 2.22, "Zr15–N251": 2.19, "Zr22–O83": 2.09, "Zr22–O94": 2.33, "Zr33–O53": 2.73, "Zr40–O111": 2.65, "O115–Al126": 2.19, "Al123–O208": 1.82, "Al123–N251": 1.82, "Al148–O210": 1.9}, "broken_bonds_angstrom": {"Zr2–O226": 3.31, "Zr15–O66": 3.04, "Zr17–O93": 2.87, "Zr22–O117": 2.96, "Zr40–O50": 3.44, "O100–Al123": 2.99, "Al123–O201": 3.32, "Al148–O208": 3.59}}]}, "charge −1": {"r²SCAN": [{"eV_higher": 0.4, "net_spin_moment_mu_B": 0, "new_bonds_angstrom": {"Zr2–N251": 2.05, "Zr15–N251": 2.05, "Al123–N251": 1.84}}]}}, "charges_tried_and_not_held_with_the_passivant": {"r²SCAN": {"−2": "an electron lay in the stack's own empty states, wholly or in part", "−3": "an electron lay in the stack's own empty states, wholly or in part"}}, "run_times": ["r²SCAN relaxation in our DFT code, 12 runs (249 to 250 atoms): 46 to 2,035 s each on 16 vCPUs (AMD EPYC, Intel Xeon).", "search of the defect's forms with the learned potential PET-MAD, 4 runs (249 to 250 atoms): 114 to 428 s each on 16 vCPUs (AMD EPYC, Intel Xeon).", "r²SCAN single point with a search for lower states in our DFT code, 7 runs (249 to 250 atoms): 138 to 1,437 s each on 16 vCPUs (AMD EPYC, Intel Xeon).", "r²SCAN rough single points on the proposed forms in our DFT code, 5 runs (249 to 250 atoms): 27 to 184 s each on 16 vCPUs (AMD EPYC, AMD EPYC 9755, Intel Xeon).", "relaxations with a learned potential, and not DFT, 22 runs (249 to 250 atoms): 4 to 29 s each on one shared H100.", "HSE06 relaxation in our DFT code (250 atoms): 357 s on 16 vCPUs (AMD EPYC).", "HSE06 single point with a search for lower states in our DFT code (250 atoms): 613 s on 32 vCPUs (AMD EPYC).", "HSE06 relaxation in our DFT code, 13 runs (249 to 250 atoms): 17 to 51 s each on one H100.", "HSE06 single point with a search for lower states in our DFT code, 12 runs (249 to 250 atoms): 35 to 215 s each on one H100.", "HISS single point with a search for lower states in our DFT code, 12 runs (249 to 250 atoms): 54 to 119 s each on one H100.", "HISS single point with a search for lower states in our DFT code (250 atoms): 638 s on 32 vCPUs (AMD EPYC).", "TASK single point with a search for lower states in our DFT code, 12 runs (249 to 250 atoms): 13 to 34 s each on one H100.", "TASK single point with a search for lower states in our DFT code (250 atoms): 159 s on 16 vCPUs (AMD EPYC).", "r²SCAN relaxation in our DFT code, 50 runs (250 atoms): 11 to 40 s each on one H100.", "r²SCAN single point with a search for lower states in our DFT code, 9 runs (250 atoms): 13 to 20 s each on one H100."]}